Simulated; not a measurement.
{"formula": "Tl2PbHgO2", "space_group": "P2_1/m", "property": "electric field gradients and quadrupole couplings", "method": {"name": "r²SCAN+rVV10", "program": "dft", "known_error": "These runs use's own PAW data, which differ from the ground state's."}, "notes": ["The gradients are for atoms at rest. Vzz is the tensor's principal value of largest size. A coupling is the size of eQVzz/h, for the isotope's tabulated quadrupole moment Q (Stone, IAEA, INDC(NDS)-0833, 2021). A site's number counts its element's sites in the structure's order.", "Spin–orbit coupling is left out, which can move the gradients at and beside Tl, Pb and Hg. In our tests it moved some heavy elements' by next to nothing, and Bi's in Bi₂Se₃ by over half."], "caution": "Some of these results are doubtful; see the notes after them.", "values": {"sites": {"Tl1": {"Vzz_1e21_V_per_m2": -36.5, "asymmetry": 0.84}, "Tl2": {"Vzz_1e21_V_per_m2": 49.4, "asymmetry": 0.91}, "Pb": {"Vzz_1e21_V_per_m2": -22.4, "asymmetry": 0.03}, "Hg": {"Vzz_1e21_V_per_m2": -4.9, "asymmetry": 0.79, "Vzz_axis": "at 17° to its shortest bond (to Tl)", "isotope": "201Hg", "quadrupole_coupling_size_MHz": 45.9, "highest_NQR_line_MHz": 25.2}, "O": {"Vzz_1e21_V_per_m2": 0.97, "asymmetry": 0.73, "isotope": "17O", "quadrupole_coupling_size_MHz": 0.603, "highest_NQR_line_MHz": 0.167}}}, "structure": {"cell": {"a": 7.239, "b": 5.84, "c": 7.11, "beta": 108.42}, "sites": [["Tl", "2e", 0.0709, 0.25, 0.3994], ["Tl", "2e", 0.8222, 0.25, 0.895], ["Pb", "2e", 0.5615, 0.25, 0.371], ["Hg", "2e", 0.312, 0.25, 0.8724], ["O", "4f", 0.3114, 0.5025, 0.3637]], "relaxed_in": "r²SCAN+rVV10", "starting_structure": "a calculated one from the Alexandria database"}, "ground_state": {"method": "r²SCAN+rVV10", "program": "dft", "energy_above_hull_meV_per_atom": 48, "magnetic_order": "none"}, "notes_on_the_results": {"notes": ["We haven't compared a gradient at Tl1, Tl2, Pb and Hg with measurement, so the known error doesn't cover it.", "Where the asymmetry is near 1, Vzz's sign and axis say little.", "The remaining notes are on the crystal's structure and ground state.", "The crystal's strongest bonds, judged by their lengths, formed chains before its relaxation, and now form a three-dimensional network.", "In r²SCAN+rVV10, a gap as narrow as this crystal's is often half the real one, or less."]}, "run_times": {"this_property": ["r²SCAN+rVV10 single point with electric field gradients (12 atoms, 150 k-points): 80 s on 4 vCPUs (Intel Xeon)."]}}